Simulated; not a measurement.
{"formula": "C7H8AgN5O3", "space_group": "P-1", "property": "orbital make-up of the electronic states", "method": {"name": "r²SCAN+rVV10, with Löwdin's projections of the states", "program": "our DFT code", "known_error": "In our tests on 61 crystals, our DFT code and VASP agreed within 0.05 eV on a centre and 1 point on a share nine times in ten, but another choice of orbitals often changes a share by 10 to 60% of itself, and typically moves a centre by 0.1 eV, or by 0.3 for an early metal's d and 0.7 for a metal's p."}, "notes": ["Our DFT code projects the states on free atoms' orbitals, made orthogonal by Löwdin's method, and our own script averages over energy, so counts and shares are approximate.", "A shell's centre is the mean energy of the middle 80% of its filled states, over all its element's atoms, and its marks are the means around their 10% and 90% points. Its count includes its share of the bonds, so a formally empty shell has one too.", "Energies are from the valence-band top, and states are counted down to −12 eV. A shell may have gaps between its marks, so its centre is a mean and needn't be a level. Weight in a distant band can pull a mark far out, and the centre too.", "The shares of the highest filled and the lowest empty state are means over any states that are degenerate with them. Those within 0.3 eV can differ, since a flatter band nearby can outweigh that state.", "The rest of the states lies in shells that aren't named, such as most elements' outer s, or in no orbital, as between the atoms. Most metals' empty p shells aren't projected on, so their neighbours' counts and shares take in part of that weight.", "The remaining notes are on the crystal's structure and ground state.", "r²SCAN+rVV10 puts Cu's and Ag's filled d levels too high, so such a compound's gap is typically 0.6 to 1.1 eV too narrow, and can close."], "caution": "Some of these results are doubtful; see the notes after them.", "values": {"filled_shells": {"Ag 4d": {"electrons_per_atom": 9.8, "centre_eV": -2.12, "lower_mark_eV": -3.8, "upper_mark_eV": -0.8}, "C 2p": {"electrons_per_atom": 2.6, "centre_eV": -5.94, "lower_mark_eV": -9.7, "upper_mark_eV": -2.7}, "O 2p": {"electrons_per_atom": 4.5, "centre_eV": -3.64, "lower_mark_eV": -8.7, "upper_mark_eV": -0.8}, "N 2p": {"electrons_per_atom": 3.0, "centre_eV": -5.97, "lower_mark_eV": -10.4, "upper_mark_eV": -2.1}, "H 1s": {"electrons_per_atom": 0.6, "centre_eV": -5.97, "lower_mark_eV": -10.0, "upper_mark_eV": -4.2}}, "shares_within_0.3_eV_of_the_valence_band_top_percent": {"Ag 4d": 51, "O 2p": 26, "N 2p": 13, "C 2p": 1, "the rest": 8}, "shares_within_0.3_eV_of_the_conduction_band_bottom_percent": {"C 2p": 62, "N 2p": 26, "H 1s": 8, "Ag 4d": 1, "O 2p": 1, "the rest": 3}, "shares_of_the_highest_filled_state_percent": {"Ag 4d": 51, "O 2p": 26, "N 2p": 14, "C 2p": 1, "the rest": 8}, "shares_of_the_lowest_empty_state_percent": {"C 2p": 65, "N 2p": 23, "H 1s": 7, "the rest": 3}}, "structure": {"cell": {"a": 4.828, "b": 9.509, "c": 10.373, "alpha": 103.48, "beta": 101.58, "gamma": 97.95}, "sites": [["Ag", "2i", 0.1575, 0.4451, 0.3955], ["C", "2i", 0.0751, 0.2719, 0.6162], ["C", "2i", 0.0291, 0.7712, 0.1498], ["C", "2i", 0.1257, 0.1361, 0.7851], ["C", "2i", 0.1279, 0.6599, 0.2045], ["C", "2i", 0.2465, 0.0178, 0.8323], ["C", "2i", 0.3117, 0.1597, 0.4885], ["C", "2i", 0.29, 0.5575, 0.1338], ["O", "2i", 0.3345, 0.7066, 0.8835], ["O", "2i", 0.2764, 0.1906, 0.1606], ["O", "2i", 0.4088, 0.6401, 0.6799], ["N", "2i", 0.0746, 0.6384, 0.321], ["N", "2i", 0.1696, 0.1604, 0.666], ["N", "2i", 0.1672, 0.2724, 0.5033], ["N", "2i", 0.32, 0.0874, 0.5835], ["N", "2i", 0.4895, 0.7203, 0.8028], ["H", "2i", 0.0702, 0.7837, 0.0538], ["H", "2i", 0.1337, 0.9103, 0.7641], ["H", "2i", 0.2235, 0.0225, 0.9351], ["H", "2i", 0.1581, 0.4463, 0.0997], ["H", "2i", 0.4736, 0.0284, 0.8303], ["H", "2i", 0.3446, 0.5899, 0.0467], ["H", "2i", 0.4153, 0.1305, 0.4057], ["H", "2i", 0.4849, 0.5513, 0.2051]], "relaxed_in": "r²SCAN+rVV10", "starting_structure": "a measured one from the Crystallography Open Database"}, "ground_state": {"method": "r²SCAN+rVV10", "program": "our DFT code", "energy_above_hull_meV_per_atom": 370, "magnetic_order": "none"}, "notes_on_the_results": {"notes": ["What a shell has below the lowest energy that is counted, as in the 2s bands of N, O and F, is left out, so its count can be short. That limit may run through a band here, so the marks and centres of N 2p and H 1s may depend on it.", "The remaining notes are on the crystal's structure and ground state.", "The crystal's relaxation moved far from the starting structure.", "Its volume ends 7% smaller than in the measured structure from which it began. The calculation leaves out thermal and zero-point expansion."]}, "run_times": {"this_property": ["Our DFT code, r²SCAN+rVV10 single point with density of states (48 atoms, 54 k-points, 432-point k-mesh for the density of states): 1.7 min on 16 vCPUs (Intel Xeon)."]}}